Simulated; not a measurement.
{"formula": "SrRuIrSn2", "space_group": "P4/nmm", "property": "relaxed structure and formation energy", "method": {"name": "r²SCAN", "program": "our DFT code", "known_error": "On alloys and other crystals with few anions or none in our tests, it missed measured formation enthalpies by 0.05 eV per atom and volumes by 1.5% on average. Its competing phases and elements may have used any of our builds. Put on one zero, their energies agreed within 0.13 meV per atom in nine of ten, but about one magnetic run in fifty ended in another state."}, "notes": ["A learned potential took the relaxation's first steps, and DFT finished it. No distortion of lower symmetry was looked for, except any that an order of spins or orbitals brings, so the crystal may be unstable against one.", "The values with spin–orbit coupling rest on a further run, with no atom moved. All the others leave it out. In our tests on six compounds, our DFT code and VASP differed by 0.01 eV per atom on average in the coupling's effect on the formation energy.", "The hull is built from a list of measured and predicted phases of these elements, in the same method. Most of those were relaxed by a learned potential and then loosely by DFT, which in a few left the potential's cell as it was.", "In our tests the cohesive energies of 22 transition metals missed by 0.4 eV per atom on average, and a compound carries its elements' errors in proportion.", "The states at the Fermi level are averaged over about 0.1 eV.", "A label such as Sn1 counts that element's sites, in the structure's order.", "The formation energy is relative to fcc Sr (ferromagnetic in r²SCAN, unlike the real metal; the moments lower that metal by about 8 meV per Sr atom), hcp Ru, fcc Ir and grey Sn.", "Our list of phases has no other structure of this formula, so none was compared.", "r²SCAN puts grey tin, the reference for Sn, about 0.1 eV per atom too far below white tin, the metal (against the real difference in Mehl et al., arXiv:2010.07168). So a metal's formation energy can be about 0.1 eV too high for each Sn atom, as our fit to measured intermetallics also finds, with a wide scatter. That changes its energy above the hull only where elemental Sn is a competing phase."], "structure": {"origin_choice": 2, "cell": {"a": 4.612, "c": 10.537}, "sites": [["Sr", "2c", 0.25, 0.25, 0.2354], ["Ru", "2a", 0.75, 0.25, 0], ["Ir", "2c", 0.25, 0.25, 0.6265], ["Sn", "2b", 0.75, 0.25, 0.5], ["Sn", "2c", 0.25, 0.25, 0.8802]], "relaxed_in": "r²SCAN", "before_relaxation": {"source": "a calculated one from the Open Quantum Materials Database", "space_group": "P4/nmm", "origin_choice": 2, "cell": {"a": 4.632, "c": 10.668}, "sites": [["Sr", "2c", 0.25, 0.25, 0.2353], ["Ru", "2a", 0.75, 0.25, 0], ["Ir", "2c", 0.25, 0.25, 0.6273], ["Sn", "2b", 0.75, 0.25, 0.5], ["Sn", "2c", 0.25, 0.25, 0.8798]]}}, "values": {"formation_energy_eV_per_atom": -0.394, "energy_above_hull_meV_per_atom": 92, "cohesive_energy_eV_per_atom": 4.74, "band_gap_eV": 0.0, "states_at_fermi_level_per_eV_per_atom": 0.63, "unenhanced_sommerfeld_coefficient_mJ_per_K2_per_mol_of_atoms": 1.48, "density_g_per_cm3": 9.16, "volume_Å3_per_atom": 22.41, "magnetic_order": "none", "formation_energy_with_spin_orbit_eV_per_atom": -0.383, "band_gap_with_spin_orbit_eV": 0.0, "states_at_fermi_level_with_spin_orbit_per_eV_per_atom": 0.58, "dimensions_of_bonding": 3, "is_polar": false, "nearest_neighbours_Å": {"Ru–Sn": 2.63, "Ir–Sn": 2.66, "Sr–Ru": 3.39}, "neighbours": {"Sr": "4 Ru at 3.39 Å, 8 Sn (4 at 3.48 and 4 at 3.62 Å) and 4 Ir at 3.57 Å [1 more Sn at 3.74 Å]", "Ru": "4 Sn at 2.63 Å, 4 Ru at 3.26 Å and 4 Sr at 3.39 Å", "Ir": "5 Sn (4 at 2.66 and 1 at 2.67 Å) and 4 Sr at 3.57 Å", "Sn1": "4 Ir at 2.66 Å, 4 Sn at 3.26 Å and 4 Sr at 3.62 Å", "Sn2": "4 Ru at 2.63 Å, 1 Ir at 2.67 Å and 4 Sr at 3.48 Å [1 more Sr at 3.74 Å]"}, "lowest_mixture_of_other_formulas": [{"formula": "SrIrSn2", "space_group": "Cmcm", "share_of_atoms": 0.8, "formation_energy_eV_per_atom": -0.606, "structure_is_by_analogy": true}, {"formula": "Ru", "share_of_atoms": 0.2}], "energy_above_that_mixture_meV_per_atom": 92}, "notes_on_the_results": {"notes": ["No lower state came from starting with parallel or opposed spins."]}, "run_times": {"relaxation_and_ground_state": ["The learned potential PET-MAD, first guess at the structure, which DFT may not use (10 atoms): 12 s on 4 vCPUs (AMD EPYC).", "Our DFT code, r²SCAN single point, 8 runs: from 13 s (10 atoms, 144 k-points, light settings) to 54 s (20 atoms, 72 k-points, spin-polarised, light settings) on 4 vCPUs (Intel Xeon), summing to 3.8 min.", "Our DFT code, r²SCAN single point, 2 runs (20 atoms, 72 k-points, spin-polarised, light settings): 18 to 33 s each on 16 vCPUs (Intel Xeon).", "Our DFT code, r²SCAN relaxation, 2 runs (10 atoms, 5 steps): 12 s (192 k-points) and 14 s (384 k-points) on 16 vCPUs (Intel Xeon).", "Our DFT code, r²SCAN single point with band energies (10 atoms, 196 k-points, bands at 121 k-points): 14 s on 16 vCPUs (Intel Xeon).", "Our DFT code, r²SCAN single point with density of states (10 atoms, 147 k-points, 1,176-point k-mesh for the density of states): 10 s on 16 vCPUs (Intel Xeon).", "Our DFT code, r²SCAN+SOC single point with density of states (10 atoms, 147 k-points, 1,176-point k-mesh for the density of states): 39 s on 16 vCPUs (Intel Xeon).", "Together these used 53 vCPU-minutes."]}}